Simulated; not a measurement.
{"formula": "C16H12Ca3N2O16", "space_group": "P-1", "property": "effective masses", "method": {"name": "r²SCAN+rVV10 without spin–orbit coupling or phonons, as the bare bands' conductivity masses, averaged over each edge's carriers at 300 K", "program": "The DFT code and BoltzTraP2 26.3.1"}, "notes": ["A carrier's mass is the harmonic mean over directions.", "The distance to the next band is the least at one k-point, among the states within 0.1 eV of the edge.", "A density-of-states mass gives the effective density of states at 300 K, and can lie under the conductivity mass where a band isn't parabolic.", "Values are capped at 50 mₑ. A heavier mass is only rough, and the interpolation's noise can make it far too light.", "Coordinates of k are in the reciprocal axes of the conventional cell.", "The remaining notes are on the crystal's structure and ground state.", "The gap in r²SCAN+rVV10 is typically 20 to 30% too narrow, by our tests."], "caution": "Some of these results are doubtful; see the notes after them.", "structure": {"cell": {"a": 6.642, "b": 8.604, "c": 10.002, "alpha": 108.58, "beta": 99.48, "gamma": 98.48}, "sites": [["Ca", "1a", 0, 0, 0], ["Ca", "2i", 0.4442, 0.4418, 0.6706], ["C", "2i", 0.0754, 0.6053, 0.3471], ["C", "2i", 0.1562, 0.7916, 0.4182], ["C", "2i", 0.1711, 0.8707, 0.5655], ["C", "2i", 0.2168, 0.8868, 0.3365], ["C", "2i", 0.2556, 0.0418, 0.6266], ["C", "2i", 0.291, 0.0589, 0.4066], ["C", "2i", 0.2855, 0.139, 0.7856], ["C", "2i", 0.3501, 0.1754, 0.328], ["O", "2i", 0.0855, 0.7365, 0.9418], ["O", "2i", 0.0962, 0.4571, 0.6363], ["O", "2i", 0.1901, 0.5265, 0.2737], ["O", "2i", 0.2139, 0.0639, 0.8614], ["O", "2i", 0.2991, 0.1169, 0.192], ["O", "2i", 0.3819, 0.2905, 0.8301], ["O", "2i", 0.4464, 0.3234, 0.4046], ["O", "2i", 0.4666, 0.6621, 0.8919], ["N", "2i", 0.315, 0.133, 0.5487], ["H", "2i", 0.0198, 0.3563, 0.1326], ["H", "2i", 0.1228, 0.8003, 0.6317], ["H", "2i", 0.2196, 0.7135, 0.9212], ["H", "2i", 0.2057, 0.8284, 0.2214], ["H", "2i", 0.4459, 0.2418, 0.1185], ["H", "2i", 0.4724, 0.3369, 0.0106]], "relaxed_in": "r²SCAN+rVV10", "starting_structure": "a measured one from the Crystallography Open Database"}, "values": {"electron_mass_mₑ": 5.9, "electron_masses_by_direction_mₑ": {"along a": 2.4, "at 9° from c": 13, "at 2° from the normal to the ac plane": "over 50"}, "electron_density_of_states_mass_mₑ": 6.0, "effective_density_of_conduction_states_at_300_K_per_cm3": 3.7e+20, "conduction_bottom_at": "Γ", "distance_to_the_next_conduction_band_eV": 0.26, "hole_mass_mₑ": 7.7, "hole_masses_by_direction_mₑ": {"at 14° from [110]": 4.0, "at 26° from [1−10]": 12, "at 15° from the normal to the ab plane": 19}, "hole_density_of_states_mass_mₑ": 6.1, "effective_density_of_valence_states_at_300_K_per_cm3": 3.8e+20, "valence_top_at": "Γ", "distance_to_the_next_valence_band_eV": 0.02}, "ground_state": {"method": "r²SCAN+rVV10", "program": "dft", "energy_above_hull_meV_per_atom": 135, "magnetic_order": "none"}, "notes_on_the_results": {"notes": ["Electrons, whose edge lies at Γ: 2.38 mₑ along a, 13.0 at 9° from c and 73 at 2° from the normal to the ac plane, with a harmonic mean of 5.88. Their density-of-states mass, with all bands and valleys, is 5.98 mₑ. At the edge's own wavevector, the next band lies 0.37 eV higher. Among the states within 0.1 eV of the edge, that vertical distance falls to about 0.26 eV.", "HSE06 puts the valence top at zone-boundary point k = (0, 0.5, −0.5), so the holes' masses may differ from these."], "on_the_method": {"known_error": "We have no test on bands as narrow as its electrons' and holes', whose masses depend strongly on the functional, and whose real carriers often hop as small polarons."}}, "run_times": {"this_property": ["r²SCAN+rVV10 single point with band energies, 4 runs (49 atoms, 24 k-points): from 28 s (bands at 58 k-points) to 58 s (bands at 320 k-points) on 16 vCPUs (AMD EPYC), summing to 2.9 min.", "BoltzTraP2, band interpolation and Boltzmann transport (49 atoms, 11 bands, 320 irreducible k-points): 6 s on 4 vCPUs (AMD EPYC).", "Together these used 47 vCPU-minutes."]}}